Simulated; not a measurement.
{"series": "The ions of Ir(C2H4)X, in the gas", "what_changes": "the ligand X", "about": "These values are gathered from the members' own records, and the series may have further members that aren't given here. A pair of members is compared in the methods that have both. The methods disagree on it if two put it in opposite orders, each by more than any stated margin, and it's otherwise too close to tell if one is within that margin. Signs are counted likewise. A percentage is null where the mean size is within the margin. Agreement between methods doesn't show that they're right.", "quantities": [{"quantity": "the vertical ionisation energy, in eV", "methods_and_checks": ["Single points in PySCF, in a triple-zeta basis with diffuse functions (quadruple zeta for CCSD(T)), on ωB97X-D3(BJ) structures, with a shared spin–orbit shift and, unless the value is vertical, zero-point energy. A member may never have been made. The check that follows covers only the members that are marked as within it. On 24 measured vertical ionisation energies of transition metals' compounds (d⁰ and d¹⁰ halides and oxides, metallocenes and two carbonyls), ωB97M-V is off by a mean of 0.22 eV (2.3%), which passes the limit of 5% that was set beforehand, as do its trends."], "members": [{"member": "IrCp(C2H4) (X = Cp)", "ωB97M-V": 7.13, "PBE0-D3(BJ)": 7.05, "r²SCAN-D4": 6.98, "B2GP-PLYP-D3(BJ)": 7.13, "CCSD(T)": 7.18}, {"member": "Ir(MeCp)(C2H4) (X = MeCp, methylcyclopentadienyl)", "ωB97M-V": 7.02, "PBE0-D3(BJ)": 6.94, "r²SCAN-D4": 6.87, "B2GP-PLYP-D3(BJ)": 7.04}, {"member": "Ir(EtCp)(C2H4) (X = EtCp, ethylcyclopentadienyl)", "ωB97M-V": 7.01, "PBE0-D3(BJ)": 6.93, "r²SCAN-D4": 6.86, "B2GP-PLYP-D3(BJ)": 7.03}, {"member": "Ir(C5Me5)(C2H4) (X = C5Me5, pentamethylcyclopentadienyl)", "ωB97M-V": 6.59, "PBE0-D3(BJ)": 6.46, "r²SCAN-D4": 6.36, "B2GP-PLYP-D3(BJ)": 6.53}, {"member": "Ir(acac)(C2H4) (X = acac, acetylacetonato)", "ωB97M-V": 6.89, "PBE0-D3(BJ)": 6.84, "r²SCAN-D4": 6.82, "B2GP-PLYP-D3(BJ)": 7.05}, {"member": "Ir(hfac)(C2H4) (X = hfac, hexafluoroacetylacetonato)", "ωB97M-V": 7.77, "PBE0-D3(BJ)": 7.77, "r²SCAN-D4": 7.77, "B2GP-PLYP-D3(BJ)": 7.99}, {"member": "Ir(Me-amd)(C2H4) (X = Me-amd, N,N'-dimethylacetamidinato)", "note": "In B2GP-PLYP-D3(BJ), Ir(Me-amd)(C2H4)⁺ at the neutral's structure slid away from the electronic state that it started in.", "ωB97M-V": 6.41, "PBE0-D3(BJ)": 6.32, "r²SCAN-D4": 6.22, "B2GP-PLYP-D3(BJ)": 6.63}, {"member": "Ir(iPr-amd)(C2H4) (X = iPr-amd, N,N'-diisopropylacetamidinato)", "note": "In B2GP-PLYP-D3(BJ), Ir(iPr-amd)(C2H4)⁺ at the neutral's structure slid away from the electronic state that it started in.", "ωB97M-V": 6.28, "PBE0-D3(BJ)": 6.17, "r²SCAN-D4": 6.06, "B2GP-PLYP-D3(BJ)": 6.48}], "agreement": {"margin": 0.05, "all methods": {"on_each_member's_sign": {"agree": 8, "disagree": 0}, "on_each_pair's_order": {"agree": 23, "disagree": 1, "too_close_to_tell": 4}}, "PBE0-D3(BJ) against ωB97M-V": {"on_each_member's_sign": {"agree": 8, "disagree": 0}, "on_each_pair's_order": {"agree": 27, "disagree": 0, "too_close_to_tell": 1}, "mean_difference": -0.0775, "mean_absolute_difference_as_percent_of_the_mean_size": 1.1, "mean_absolute_difference_in_changes_between_members_as_percent_of_their_mean_size": 8.0}, "r²SCAN-D4 against ωB97M-V": {"on_each_member's_sign": {"agree": 8, "disagree": 0}, "on_each_pair's_order": {"agree": 25, "disagree": 0, "too_close_to_tell": 3}, "mean_difference": -0.145, "mean_absolute_difference_as_percent_of_the_mean_size": 2.1, "mean_absolute_difference_in_changes_between_members_as_percent_of_their_mean_size": 16.1}, "B2GP-PLYP-D3(BJ) against ωB97M-V": {"on_each_member's_sign": {"agree": 8, "disagree": 0}, "on_each_pair's_order": {"agree": 23, "disagree": 1, "too_close_to_tell": 4}, "mean_difference": 0.0975, "mean_absolute_difference_as_percent_of_the_mean_size": 1.6, "mean_absolute_difference_in_changes_between_members_as_percent_of_their_mean_size": 24.2}}}, {"quantity": "the adiabatic ionisation energy, in eV", "methods_and_checks": ["Single points in PySCF, in a triple-zeta basis with diffuse functions (quadruple zeta for CCSD(T)), on ωB97X-D3(BJ) structures, with a shared spin–orbit shift and, unless the value is vertical, zero-point energy. A member may never have been made. Each ion has the lowest form that any start reached. Other isomers weren't searched for, and may lie lower. The check that follows covers only the members that are marked as within it. On 23 measured adiabatic ionisation energies of transition metals' compounds (small oxides, carbonyls, Cp compounds and three monofluorides), ωB97M-V is off by a mean of 0.22 eV (2.9%), which passes the limit of 5% that was set beforehand, as do its trends."], "members": [{"member": "IrCp(C2H4) (X = Cp)", "ωB97M-V": 6.8, "PBE0-D3(BJ)": 6.79, "r²SCAN-D4": 6.79, "B2GP-PLYP-D3(BJ)": 6.86, "CCSD(T)": 6.9}, {"member": "Ir(MeCp)(C2H4) (X = MeCp, methylcyclopentadienyl)", "ωB97M-V": 6.68, "PBE0-D3(BJ)": 6.65, "r²SCAN-D4": 6.64, "B2GP-PLYP-D3(BJ)": 6.72}, {"member": "Ir(EtCp)(C2H4) (X = EtCp, ethylcyclopentadienyl)", "ωB97M-V": 6.66, "PBE0-D3(BJ)": 6.62, "r²SCAN-D4": 6.58, "B2GP-PLYP-D3(BJ)": 6.67}, {"member": "Ir(C5Me5)(C2H4) (X = C5Me5, pentamethylcyclopentadienyl)", "ωB97M-V": 6.15, "PBE0-D3(BJ)": 6.08, "r²SCAN-D4": 6.0, "B2GP-PLYP-D3(BJ)": 6.1}, {"member": "Ir(acac)(C2H4) (X = acac, acetylacetonato)", "ωB97M-V": 6.79, "PBE0-D3(BJ)": 6.77, "r²SCAN-D4": 6.77, "B2GP-PLYP-D3(BJ)": 6.96}, {"member": "Ir(hfac)(C2H4) (X = hfac, hexafluoroacetylacetonato)", "ωB97M-V": 7.66, "PBE0-D3(BJ)": 7.68, "r²SCAN-D4": 7.7, "B2GP-PLYP-D3(BJ)": 7.89}, {"member": "Ir(Me-amd)(C2H4) (X = Me-amd, N,N'-dimethylacetamidinato)", "ωB97M-V": 6.21, "PBE0-D3(BJ)": 6.12, "r²SCAN-D4": 6.04, "B2GP-PLYP-D3(BJ)": 6.24}, {"member": "Ir(iPr-amd)(C2H4) (X = iPr-amd, N,N'-diisopropylacetamidinato)", "ωB97M-V": 6.08, "PBE0-D3(BJ)": 5.97, "r²SCAN-D4": 5.89, "B2GP-PLYP-D3(BJ)": 6.09}], "agreement": {"margin": 0.05, "all methods": {"on_each_member's_sign": {"agree": 8, "disagree": 0}, "on_each_pair's_order": {"agree": 24, "disagree": 0, "too_close_to_tell": 4}}, "PBE0-D3(BJ) against ωB97M-V": {"on_each_member's_sign": {"agree": 8, "disagree": 0}, "on_each_pair's_order": {"agree": 25, "disagree": 0, "too_close_to_tell": 3}, "mean_difference": -0.0438, "mean_absolute_difference_as_percent_of_the_mean_size": 0.7, "mean_absolute_difference_in_changes_between_members_as_percent_of_their_mean_size": 9.1}, "r²SCAN-D4 against ωB97M-V": {"on_each_member's_sign": {"agree": 8, "disagree": 0}, "on_each_pair's_order": {"agree": 25, "disagree": 0, "too_close_to_tell": 3}, "mean_difference": -0.0775, "mean_absolute_difference_as_percent_of_the_mean_size": 1.3, "mean_absolute_difference_in_changes_between_members_as_percent_of_their_mean_size": 17.7}, "B2GP-PLYP-D3(BJ) against ωB97M-V": {"on_each_member's_sign": {"agree": 8, "disagree": 0}, "on_each_pair's_order": {"agree": 25, "disagree": 0, "too_close_to_tell": 3}, "mean_difference": 0.0625, "mean_absolute_difference_as_percent_of_the_mean_size": 1.1, "mean_absolute_difference_in_changes_between_members_as_percent_of_their_mean_size": 18.2}}}, {"quantity": "the adiabatic electron affinity, in eV", "methods_and_checks": ["Single points in PySCF, in a triple-zeta basis with diffuse functions (quadruple zeta for CCSD(T)), on ωB97X-D3(BJ) structures, with a shared spin–orbit shift and, unless the value is vertical, zero-point energy. A member may never have been made. Each ion has the lowest form that any start reached. Other isomers weren't searched for, and may lie lower. The check that follows covers only the members that are marked as within it. On 36 measured adiabatic electron affinities of transition metals' compounds (mostly oxides and carbonyls, with only two halides), ωB97M-V is off by a mean of 0.20 eV (9.8%), which passes the limit of 12% that was set beforehand, as do its trends."], "members": [{"member": "IrCp(C2H4) (X = Cp)", "ωB97M-V": 0.92, "PBE0-D3(BJ)": 0.86, "r²SCAN-D4": 0.93, "B2GP-PLYP-D3(BJ)": 0.88, "CCSD(T)": 0.96}, {"member": "Ir(MeCp)(C2H4) (X = MeCp, methylcyclopentadienyl)", "ωB97M-V": 0.82, "PBE0-D3(BJ)": 0.77, "r²SCAN-D4": 0.84, "B2GP-PLYP-D3(BJ)": 0.77}, {"member": "Ir(EtCp)(C2H4) (X = EtCp, ethylcyclopentadienyl)", "ωB97M-V": 0.86, "PBE0-D3(BJ)": 0.8, "r²SCAN-D4": 0.86, "B2GP-PLYP-D3(BJ)": 0.79}, {"member": "Ir(C5Me5)(C2H4) (X = C5Me5, pentamethylcyclopentadienyl)", "ωB97M-V": 0.65, "PBE0-D3(BJ)": 0.59, "r²SCAN-D4": 0.65, "B2GP-PLYP-D3(BJ)": 0.57}, {"member": "Ir(acac)(C2H4) (X = acac, acetylacetonato)", "ωB97M-V": 1.24, "PBE0-D3(BJ)": 1.17, "r²SCAN-D4": 1.21, "B2GP-PLYP-D3(BJ)": 1.17}, {"member": "Ir(hfac)(C2H4) (X = hfac, hexafluoroacetylacetonato)", "ωB97M-V": 1.93, "PBE0-D3(BJ)": 2.04, "r²SCAN-D4": 2.19, "B2GP-PLYP-D3(BJ)": 2.12}, {"member": "Ir(Me-amd)(C2H4) (X = Me-amd, N,N'-dimethylacetamidinato)", "ωB97M-V": 0.97, "PBE0-D3(BJ)": 0.89, "r²SCAN-D4": 0.95, "B2GP-PLYP-D3(BJ)": 0.87}, {"member": "Ir(iPr-amd)(C2H4) (X = iPr-amd, N,N'-diisopropylacetamidinato)", "ωB97M-V": 1.11, "PBE0-D3(BJ)": 1.03, "r²SCAN-D4": 1.09, "B2GP-PLYP-D3(BJ)": 1.01}], "agreement": {"margin": 0.05, "all methods": {"on_each_member's_sign": {"agree": 8, "disagree": 0}, "on_each_pair's_order": {"agree": 26, "disagree": 0, "too_close_to_tell": 2}}, "PBE0-D3(BJ) against ωB97M-V": {"on_each_member's_sign": {"agree": 8, "disagree": 0}, "on_each_pair's_order": {"agree": 26, "disagree": 0, "too_close_to_tell": 2}, "mean_difference": -0.0437, "mean_absolute_difference_as_percent_of_the_mean_size": 6.7, "mean_absolute_difference_in_changes_between_members_as_percent_of_their_mean_size": 12.7}, "r²SCAN-D4 against ωB97M-V": {"on_each_member's_sign": {"agree": 8, "disagree": 0}, "on_each_pair's_order": {"agree": 26, "disagree": 0, "too_close_to_tell": 2}, "mean_difference": 0.0275, "mean_absolute_difference_as_percent_of_the_mean_size": 4.2, "mean_absolute_difference_in_changes_between_members_as_percent_of_their_mean_size": 19.6}, "B2GP-PLYP-D3(BJ) against ωB97M-V": {"on_each_member's_sign": {"agree": 8, "disagree": 0}, "on_each_pair's_order": {"agree": 26, "disagree": 0, "too_close_to_tell": 2}, "mean_difference": -0.04, "mean_absolute_difference_as_percent_of_the_mean_size": 8.2, "mean_absolute_difference_in_changes_between_members_as_percent_of_their_mean_size": 20.4}}}, {"quantity": "the peak of the total cross section for ionisation by electrons, in Å²", "methods_and_checks": ["The binary-encounter-Bethe (BEB) model, on PySCF's Hartree–Fock orbitals with its threshold moved to DFT's ionisation energy, or on G₀W₀'s levels from ωB97X-D3(BJ). Both have core potentials beyond Ne. On 1 measured peak cross section of a transition metal's compound, BEB on Hartree–Fock's levels is off by 0.30 Å² (2.0%), but that is too few to judge."], "members": [{"member": "IrCp(C2H4) (X = Cp)", "BEB on Hartree–Fock's levels": 22.5, "BEB on G₀W₀'s levels": 26.6}, {"member": "Ir(MeCp)(C2H4) (X = MeCp, methylcyclopentadienyl)", "BEB on Hartree–Fock's levels": 25.1, "BEB on G₀W₀'s levels": 29.7}, {"member": "Ir(EtCp)(C2H4) (X = EtCp, ethylcyclopentadienyl)", "BEB on Hartree–Fock's levels": 27.6, "BEB on G₀W₀'s levels": 32.6}, {"member": "Ir(C5Me5)(C2H4) (X = C5Me5, pentamethylcyclopentadienyl)", "BEB on Hartree–Fock's levels": 35.5, "BEB on G₀W₀'s levels": 42.2}, {"member": "Ir(acac)(C2H4) (X = acac, acetylacetonato)", "BEB on Hartree–Fock's levels": 26.2, "BEB on G₀W₀'s levels": 31.0}, {"member": "Ir(hfac)(C2H4) (X = hfac, hexafluoroacetylacetonato)", "BEB on Hartree–Fock's levels": 26.0, "BEB on G₀W₀'s levels": 31.2}, {"member": "Ir(Me-amd)(C2H4) (X = Me-amd, N,N'-dimethylacetamidinato)", "BEB on Hartree–Fock's levels": 27.0, "BEB on G₀W₀'s levels": 31.9}, {"member": "Ir(iPr-amd)(C2H4) (X = iPr-amd, N,N'-diisopropylacetamidinato)", "BEB on Hartree–Fock's levels": 37.1, "BEB on G₀W₀'s levels": 43.7}], "agreement": {"BEB on G₀W₀'s levels against BEB on Hartree–Fock's levels": {"on_each_member's_sign": {"agree": 8, "disagree": 0}, "on_each_pair's_order": {"agree": 27, "disagree": 1}, "mean_difference": 5.24, "mean_absolute_difference_as_percent_of_the_mean_size": 18.5, "mean_absolute_difference_in_changes_between_members_as_percent_of_their_mean_size": 18.5}}}, {"quantity": "the mean static electronic polarisability, in Å³", "methods_and_checks": ["ωB97M-V without its VV10 term, in PySCF, with all electrons in x2c-TZVPPall and diffuse functions. The polarisability is the electronic part alone, from the dipole in small static fields. The check that follows covers only the members that are marked as within it. On 16 measured polarisabilities (of hydrides, halides, three metallocenes and OsO4), ωB97M-V is off by a mean of 0.31 Å³ (3.6%), which passes the limit of 6% that was set beforehand, as do its trends."], "members": [{"member": "IrCp(C2H4) (X = Cp)", "ωB97M-V": 16.9}, {"member": "Ir(MeCp)(C2H4) (X = MeCp, methylcyclopentadienyl)", "ωB97M-V": 18.7}, {"member": "Ir(EtCp)(C2H4) (X = EtCp, ethylcyclopentadienyl)", "ωB97M-V": 20.3}, {"member": "Ir(C5Me5)(C2H4) (X = C5Me5, pentamethylcyclopentadienyl)", "ωB97M-V": 26.2}, {"member": "Ir(acac)(C2H4) (X = acac, acetylacetonato)", "ωB97M-V": 20.4}, {"member": "Ir(hfac)(C2H4) (X = hfac, hexafluoroacetylacetonato)", "ωB97M-V": 20.8}, {"member": "Ir(Me-amd)(C2H4) (X = Me-amd, N,N'-dimethylacetamidinato)", "ωB97M-V": 19.7}, {"member": "Ir(iPr-amd)(C2H4) (X = iPr-amd, N,N'-diisopropylacetamidinato)", "ωB97M-V": 26.7}]}]}